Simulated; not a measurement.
{"formula": "Ba5In2Ga", "space_group": "Pbam", "property": "magnetic moments under pressure", "method": {"name": "r²SCAN, from cells of slightly less and more volume with the shape and atoms relaxed, at 0 K", "program": "dft", "known_error": "In our tests of r²SCAN on three strongly magnetic metals, the net moment's fall with pressure was within 12% of the measured one in two of them, but three times too small in YFe₂, and in 29 crystals whose d ln m/d ln V was 1 or more, another meta-GGA found no magnetic order in half, and typically differed by a factor of two in the rest."}, "caution": "The crystal's structure or ground state is in some doubt; see the notes after the results.", "structure": {"cell": {"a": 7.719, "b": 14.384, "c": 6.028}, "sites": [["Ba", "2a", 0, 0, 0], ["Ba", "4g", 0.1574, 0.2878, 0], ["Ba", "4h", 0.1529, 0.6043, 0.5], ["In", "4h", 0.1169, 0.8659, 0.5], ["Ga", "2c", 0, 0.5, 0]], "relaxed_in": "r²SCAN", "starting_structure": "a calculated one from the Alexandria database"}, "values": {"log_moment_slope_with_log_volume": 8.59, "hydrostatic_bulk_modulus_GPa": 15.5}, "ground_state": {"method": "r²SCAN", "program": "dft", "energy_above_hull_meV_per_atom": 69, "magnetic_order": "antiferromagnetic", "kind_of_order_is_decided_in_this_method": false}, "notes_on_the_results": {"notes": ["With 2% less and more volume (steps of 0.02 in ln V), and the shape and atoms relaxed, in the same magnetic order, the pressure changes by +0.32 and −0.30 GPa, which is a bulk modulus of 15.5 GPa. Each 1% of volume changes a by 0.43%, b by 0.52% and c by 0.05%.", "The integral of the spin density's size, which is 0.21 μB per atom, changes by −18.09% when squeezed and by +16.28% when stretched, so d ln m/d ln V is 8.59.", "The remaining notes are on the crystal's structure and ground state.", "The magnetic order is undecided, since the lowest states are too close to rank with confidence. DFT often gives a metal weak moments that the real one lacks, so this one's may not be real.", "In its magnetic order, a distortion shifts atoms by up to 0.04 Å, which is averaged out in the structure that is given."]}, "run_times": {"this_property": ["r²SCAN relaxation in a fixed cell, 8 runs (32 atoms, 70 k-points, spin-polarised): from 4.2 min (1 step) to 16 min (5 steps) on 16 vCPUs (Intel Xeon), summing to 82 min."]}}